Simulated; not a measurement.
{"formula": "ScZr2Ga2", "space_group": "P4/mbm", "property": "magnetic ordering temperature, exchange couplings and magnons", "method": {"name": "r²SCAN linear response, with a classical Monte Carlo", "program": "The DFT code and UppASD 6.0.2"}, "notes": ["The spins are turned slightly, with all the electrons free to relax, and the energy is mapped on E = −Σ J e·e over pairs of unit vectors, so a positive J favours parallel spins.", "The Curie–Weiss temperature is much rougher than an ordering temperature, and can have the wrong sign where couplings compete.", "A coupling's neighbours are the number of such pairs that an atom of its first site has, on average."], "caution": "Some of these results are doubtful; see the notes after them.", "structure": {"cell": {"a": 7.249, "c": 3.811}, "sites": [["Sc", "2a", 0, 0, 0], ["Zr", "4h", 0.175, 0.675, 0.5], ["Ga", "4g", 0.3764, 0.8764, 0]], "relaxed_in": "r²SCAN", "starting_structure": "a calculated one from the Alexandria database"}, "values": {"curie_temperature_K": 72, "mean_field_temperature_K": 107, "curie_weiss_temperature_K": 105, "model_keeps_the_order": true, "magnon_bandwidth_meV": 333, "spin_wave_stiffness_meV_Å2": 295, "exchange_stiffness_pJ_per_m": 1.2, "mean_spins_with_what_they_induce_μB": {"Sc": 0.49, "Zr": 0.28}, "chief_couplings": [{"pair": "Sc–Zr", "distance_Å": 3.28, "neighbours": 8, "J_meV": 4.75}, {"pair": "Sc–Zr", "distance_Å": 5.4, "neighbours": 8, "J_meV": 0.86}, {"pair": "Sc–Zr", "distance_Å": 6.7, "neighbours": 8, "J_meV": -0.56}, {"pair": "Zr–Zr", "distance_Å": 3.59, "neighbours": 1, "J_meV": 5.61}, {"pair": "Zr–Zr", "distance_Å": 3.78, "neighbours": 4, "J_meV": -1.47}, {"pair": "Zr–Zr", "distance_Å": 3.81, "neighbours": 2, "J_meV": -0.7}, {"pair": "Zr–Zr", "distance_Å": 5.23, "neighbours": 2, "J_meV": -1.26}, {"pair": "Sc–Sc", "distance_Å": 3.81, "neighbours": 2, "J_meV": 0.14}, {"pair": "Sc–Sc", "distance_Å": 7.25, "neighbours": 4, "J_meV": -1.46}]}, "ground_state": {"method": "r²SCAN", "program": "dft", "energy_above_hull_meV_per_atom": 9, "magnetic_order": "ferromagnetic"}, "notes_on_the_results": {"notes": ["No d or f shell in it has a moment of over 0.25 μB, so the model takes the atoms with the largest moments for its spins. Such moments needn't act as rigid spins, so its temperatures may be far off.", "In this calculation it is a metal.", "All of one atom's couplings add up to: Sc +40.4, Zr +18.8 meV. The model fades them out between 12 and 24 Å, and each sum is of the faded ones, though the chief couplings are given whole.", "In the model this order is stable against every small turn, so no spiral, canting or other order lies lower.", "Moments this small change their size as they turn, which the model leaves out, so the temperatures may be wrong by a factor of two or more. Couplings that oppose this order cancel 47% of those that favour it. The Monte Carlo's figure is sensitive to errors in that share.", "The magnons are from linear spin-wave theory without anisotropy. Their stiffness is the geometric mean of three principal values that run from 130 to 440 meV Å². The higher magnons would be broadened by the electrons' spin flips. The model holds these small moments at a fixed size, so its magnons may be far off.", "The response is on a k-mesh of 500 points, with a smearing of 0.1 eV.", "A metal's distant couplings converge slowly. In our test on 142 metals of up to 16 atoms, by the force theorem, a k-mesh 1.5 times as fine, with the couplings faded out by 36 Å, changed the mean-field temperature by a median 1%. It changed those stiffnesses and magnon speeds that we would give as values by a median 3%, and one in ten by over 14%, and it reversed the order's stability against small turns in 9 of the metals.", "The remaining notes are on the crystal's structure and ground state.", "DFT often gives a metal weak moments that the real one lacks, so this one's may not be real."]}, "run_times": {"this_property": ["r²SCAN single point (10 atoms, 72 k-points, spin-polarised, light settings): 12 s on 4 vCPUs (AMD EPYC).", "r²SCAN single point with exchange couplings (10 atoms, 500 k-points, spin-polarised): 38 min on 16 vCPUs (Intel Xeon).", "UppASD, classical Heisenberg Monte Carlo temperature scan with the model's ground state and spin waves (6 spins and 5,260 couplings per cell, supercells of some thousands of spins): 5.5 min on 4 vCPUs (Intel Xeon).", "Together these used 10 vCPU-hours."]}}